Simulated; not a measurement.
{"formula": "Li2(OH)Cl", "space_group": "Pnma", "property": "refractive index and optical absorption", "method": {"name": "r²SCAN by independent particles, moved to HSE06's gap, without excitons, local fields, phonons or spin–orbit coupling", "program": "dft", "known_error": "In our tests on 54 crystals with direct gaps over 1.2 eV, it missed the refractive index measured below the gap by 3% on average, while Abbe numbers were about a quarter too high, and absorption near the edge was often only half the measured."}, "notes": ["The onsets share the error of HSE06's gap. In our tests on 19 crystals other than halides to which it gave over 6 eV, HSE06 missed the measured gap, mostly an edge of absorption, by 0.65 eV on average, and was usually too narrow.", "The remaining notes are on the crystal's structure and ground state.", "The gap in r²SCAN is typically 20 to 30% too narrow, by our tests."], "structure": {"cell": {"a": 9.619, "b": 5.398, "c": 5.665}, "sites": [["Li", "8d", 0.1189, 0.0002, 0.0654], ["O", "4c", 0.4792, 0.25, 0.3889], ["H", "4c", 0.4447, 0.25, 0.2288], ["Cl", "4c", 0.2969, 0.25, 0.8854]], "relaxed_in": "r²SCAN", "starting_structure": "a calculated one from the Materials Project"}, "values": {"refractive_index_at_long_wavelengths": 1.48, "electronic_permittivity": 2.2, "refractive_index_at_589_nm": 1.5, "refractive_index_at_589_nm_by_polarisation": {"along a": 1.49, "along b": 1.49, "along c": 1.51}, "birefringence_at_long_wavelengths": 0.024, "birefringence_at_589_nm": 0.025, "abbe_number": 57, "onset_of_direct_absorption_at_1_per_μm_eV": 6.94, "onset_above_band_gap_eV": 0.05, "onset_of_direct_absorption_at_10_per_μm_eV": 7.79, "direct_absorption_at_589_nm_per_μm": 0, "efficiency_of_an_ideal_solar_cell_0.5_μm_thick_by_direct_absorption_percent": 0.0}, "ground_state": {"method": "r²SCAN", "program": "dft", "energy_above_hull_meV_per_atom": 2, "magnetic_order": "none"}, "notes_on_the_results": {"notes": ["Every transition is moved up by 1.02 eV, which makes the least direct gap 6.89 eV, as in HSE06. That is also its band gap.", "The transition across r²SCAN's least direct gap, at Γ, is weak: its Kane energy 2|p|²/m is 0.90 eV, as a mean over polarisations (0.00 along a, 2.7 along b and 0.00 along c). The first transition at that point whose mean Kane energy is 1 eV or more lies 0.04 eV higher.", "Some polarisation reaches 1 per μm at 6.91 eV, and at 7.27 eV all of them do, a spread of 0.36 eV. By axis, it is first reached at 6.94 eV along a, 6.91 eV along b and 7.27 eV along c.", "Up to 14 eV, the mean ε₂, smoothed by 0.1 eV, has peaks of 2.7 at 10.5 eV and 3.0 at 12.2 eV."]}, "run_times": {"this_property": ["HSE06 single point with band energies (20 atoms, 18 k-points, bands at 7 k-points): 7 s on 16 vCPUs (AMD EPYC).", "r²SCAN single point with independent-particle optics (20 atoms, 72 k-points, 36-point k-mesh for the optics, 107 bands, k·p interpolation between the k-points): 38 s on 4 vCPUs (AMD EPYC).", "r²SCAN single point with independent-particle optics (20 atoms, 72 k-points, 1 k-point for the optics, 43 empty bands): 25 s on 4 vCPUs (Intel Xeon).", "Together these used 6.1 vCPU-minutes."]}}